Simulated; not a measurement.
{"formula": "Fe2Cl3F", "space_group": "C2/m", "property": "Bader charges", "method": {"name": "r²SCAN+U+rVV10 (U = 2.5 eV on Fe), with Bader's analysis of the density", "program": "our DFT code", "known_error": "In our tests on over 100 crystals, our DFT code's and VASP's mean charges of an element differed by 0.01 e in the median, and by about 0.3 e at most, in perchlorates, where our DFT code's match a calculation with all the electrons."}, "notes": ["A Bader charge is not an oxidation state: in a salt it's usually smaller, and in an alloy it also counts how the atoms share the space.", "Our own script averages the atoms' charges, and gives any maximum of the density on a bond between two like atoms of a non-metal or metalloid to those atoms.", "The remaining notes are on the crystal's structure and ground state.", "In our tests on five chlorides and bromides, the gap in r²SCAN with a U was up to 1.5 eV too narrow. We have tested no fluoride, whose gap may be several eV too narrow.", "r²SCAN+U+rVV10 can choose the wrong magnetic order, or give one to a crystal that really has none."], "values": {"mean_charges_e": {"Fe": 1.42, "Cl": -0.68, "F": -0.81}, "mean_basin_volumes_Å3": {"Fe": 10.6, "Cl": 27.7, "F": 14.2}}, "structure": {"cell": {"a": 15.588, "b": 3.539, "c": 11.551, "beta": 126.31}, "sites": [["Fe", "4i", 0.2238, 0, 0.3527], ["Fe", "4i", 0.274, 0, 0.8909], ["Cl", "4i", 0.1304, 0, 0.919], ["Cl", "4i", 0.146, 0, 0.4838], ["Cl", "4i", 0.3936, 0, 0.8176], ["F", "4i", 0.2852, 0, 0.2364]], "relaxed_in": "r²SCAN+U+rVV10 (U = 2.5 eV on Fe)", "starting_structure": "a calculated one from the Alexandria database"}, "ground_state": {"method": "r²SCAN+U+rVV10", "program": "our DFT code", "energy_above_hull_meV_per_atom": 46, "magnetic_order": "antiferromagnetic"}, "notes_on_the_results": {"notes": ["The basins leave out 8% of the cell, where the density is under 0.001 electrons per bohr³."]}, "run_times": {"this_property": ["Our DFT code, r²SCAN+U+rVV10 single point with Bader charges (24 atoms, 96 k-points, spin-polarised): 1.9 min on 16 vCPUs (Intel Xeon)."]}}